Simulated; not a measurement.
{"formula": "Fr2AgBr4", "space_group": "I4/mmm", "property": "electric field gradients and quadrupole couplings", "method": {"name": "r²SCAN+rVV10", "program": "dft", "known_error": "In our tests on 74 crystals, 83 quadrupole couplings of various elements lay typically 10% from the measured ones, and within 25% four times in five, though small ones can be far off."}, "notes": ["The gradients are for atoms at rest. Vzz is the tensor's principal value of largest size. A coupling is the size of eQVzz/h, for the isotope's tabulated quadrupole moment Q (Stone, IAEA, INDC(NDS)-0833, 2021). A site's number counts its element's sites in the structure's order.", "We haven't compared a gradient at Fr with measurement, so the known error doesn't cover it.", "The values leave out spin–orbit coupling.", "The remaining notes are on the crystal's structure and ground state.", "Rough estimates, from structures that learned potentials relaxed, put some other structures of this formula higher, and DFT didn't calculate them.", "Nearly all the compounds of Fr from which the hull is built are copies of like elements' compounds, so a missing competing phase is likelier than usual."], "caution": "Some of these results are doubtful; see the notes after them.", "structure": {"cell": {"a": 5.395, "c": 17.947}, "sites": [["Fr", "4e", 0, 0, 0.357], ["Ag", "2a", 0, 0, 0], ["Br", "4c", 0, 0.5, 0], ["Br", "4e", 0, 0, 0.1529]], "relaxed_in": "r²SCAN+rVV10", "starting_structure": "a guess, made by putting other elements into another crystal's structure, with its cell estimated from like compounds, by learned potentials and a fit to DFT's volumes"}, "values": {"sites": {"Fr": {"Vzz_1e21_V_per_m2": 1.6, "asymmetry": 0.0}, "Ag": {"Vzz_1e21_V_per_m2": -4.55, "asymmetry": 0.0}, "Br1": {"Vzz_1e21_V_per_m2": 42.9, "asymmetry": 0.04, "Vzz_axis": "at right angles to c (towards a neighbouring Ag)", "isotope": "79Br", "quadrupole_coupling_size_MHz": 320, "highest_NQR_line_MHz": 160}, "Br2": {"Vzz_1e21_V_per_m2": 23.5, "asymmetry": 0.0, "Vzz_axis": "along c (towards a neighbouring Ag)", "isotope": "79Br", "quadrupole_coupling_size_MHz": 175, "highest_NQR_line_MHz": 87.7}}}, "ground_state": {"method": "r²SCAN+rVV10", "program": "dft", "energy_above_hull_meV_per_atom": 28, "magnetic_order": "none"}, "notes_on_the_results": {"notes": ["By Löwdin's projections, Br1's p orbital along the axis of Vzz holds 1.63 electrons, and the two across it 1.96 each on average; Br2's p orbital along the axis of Vzz holds 1.75 electrons, and the two across it 1.95 each on average. These counts move charge from anions to cations, so they compare only between sites with like neighbours, and to about 0.03 electron. In our tests such counts followed large changes of a gradient, but not always those of about 10%.", "At Fr and Ag, a coarser mesh of k-points may change the gradient by up to a quarter, or by 0.04 × 10²¹ V/m² where it is small.", "The remaining notes are on the crystal's structure and ground state.", "By the formula's charges, there are holes on its Ag or its anions, which r²SCAN+rVV10 may spread too far. So the real crystal may have moments or a gap, as most other salts with such holes do in our calculations."]}, "run_times": {"this_property": ["r²SCAN+rVV10 single point with electric field gradients, 2 runs (7 atoms): 15 s (800 k-points) and 35 s (1,728 k-points) on 16 vCPUs (Intel Xeon).", "r²SCAN+rVV10 single point (7 atoms, 392 k-points): 47 s on 4 vCPUs (Intel Xeon).", "Together these used 16 vCPU-minutes."]}}